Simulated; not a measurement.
{"formula": "Ti2PtAgAl2", "space_group": "P-6m2", "property": "electric field gradients and quadrupole couplings", "method": {"name": "r²SCAN", "program": "dft", "known_error": "These runs use the DFT code's usual PAW data, as the ground state did."}, "notes": ["The gradients are for atoms at rest. Vzz is the tensor's principal value of largest size. A coupling is the size of eQVzz/h, for the isotope's tabulated quadrupole moment Q (Stone, IAEA, INDC(NDS)-0833, 2021). A site's number counts its element's sites in the structure's order.", "Spin–orbit coupling is left out, which can move the gradients at and beside Pt. In our tests it moved some heavy elements' by next to nothing, and Bi's in Bi₂Se₃ by over half.", "At Ti, Ag, Al1 and Al2, a coarser mesh of k-points may change the gradient by up to a quarter, or by 0.04 × 10²¹ V/m² where it is small.", "We haven't compared a gradient at Pt with measurement, so the known error doesn't cover it.", "The gradients are those of the magnetic state, whose order, uneven filling of the orbitals or slight distortion can give a site a gradient or an asymmetry that the structure's symmetry forbids. Where it makes a site's atoms differ, the largest is given. An NQR line leaves out the hyperfine field of that order, which would split it.", "The remaining notes are on the crystal's structure and ground state.", "r²SCAN can give a metal moments that are too large, or that the real one lacks, and can choose the wrong order."], "caution": "The crystal's structure or ground state is in some doubt; see the notes after the results.", "values": {"sites": {"Ti": {"Vzz_1e21_V_per_m2": -6.09, "asymmetry": 0.0, "isotope": "49Ti", "quadrupole_coupling_size_MHz": 36.4, "highest_NQR_line_MHz": 7.8}, "Pt": {"Vzz_1e21_V_per_m2": 16.2, "asymmetry": 0.0, "Vzz_axis": "along c (towards a neighbouring Al)"}, "Ag": {"Vzz_1e21_V_per_m2": 8.7, "asymmetry": 0.0}, "Al1": {"Vzz_1e21_V_per_m2": 2.61, "asymmetry": 0.0, "isotope": "27Al", "quadrupole_coupling_size_MHz": 9.25, "highest_NQR_line_MHz": 2.78}, "Al2": {"Vzz_1e21_V_per_m2": 4.08, "asymmetry": 0.0, "isotope": "27Al", "quadrupole_coupling_size_MHz": 14.5, "highest_NQR_line_MHz": 4.34}}}, "structure": {"cell": {"a": 4.411, "c": 5.68}, "sites": [["Ti", "2g", 0, 0, 0.2403], ["Pt", "1c", "1/3", "2/3", 0], ["Ag", "1f", "2/3", "1/3", 0.5], ["Al", "1d", "1/3", "2/3", 0.5], ["Al", "1e", "2/3", "1/3", 0]], "relaxed_in": "r²SCAN", "starting_structure": "a calculated one from the Open Quantum Materials Database"}, "ground_state": {"method": "r²SCAN", "program": "dft", "energy_above_hull_meV_per_atom": 67, "magnetic_order": "ferromagnetic", "kind_of_order_is_decided_in_this_method": false}, "notes_on_the_results": {"notes": ["By Löwdin's projections in the DFT code, Pt's d orbitals hold 8.96 electrons, and dxy + dx²−y² − (dxz + dyz)/2 − dz² is −0.07, with z along the axis of Vzz. These counts move charge from anions to cations, so they compare only between sites with like neighbours, and to about 0.03 electron. A positive imbalance makes Vzz more positive, but uneven p orbitals, which aren't counted, often outweigh it.", "The gradient at Pt is what is left of large parts that cancel.", "The remaining notes are on the crystal's structure and ground state.", "The magnetic order is undecided, since the lowest states are too close to rank with confidence."]}, "run_times": {"this_property": ["r²SCAN single point with electric field gradients (6 atoms, 5,415 k-points, spin-polarised): 4.7 min on 4 vCPUs (Intel Xeon).", "r²SCAN single point with electric field gradients on a coarser k-mesh as a check (6 atoms, 2,475 k-points, spin-polarised): 1.7 min on 4 vCPUs (Intel Xeon).", "r²SCAN single point (6 atoms, 12×12×12 k-mesh, spin-polarised): 2.0 min on 4 vCPUs (AMD EPYC).", "Together these used 34 vCPU-minutes."]}}